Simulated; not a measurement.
{"film": "amorphous Ga–Zn oxide (Ga:Zn = 1:2)", "defect": "one H in an oxygen vacancy", "method": "Plane-wave PAW DFT in VASP 6.6.1, with the potentials In_d, Ga_d_GW, Zn, O and H, at 450 eV, in a periodic amorphous cell of about 72 metal atoms, made self-consistent at the one k-point (¼, ¼, ¼). Each run begins with a rough one in PBEsol, which in a charged cell gives a BRMIX warning, as it starts from neutral atoms. Every run is a single point at a structure that r²SCAN relaxed in our DFT code, in a cell that a learned potential had quenched. A defect's structure is a minimum from a search about one site. It needn't be the lowest there, nor its charge the stable one. The cell has one defect for about 100 O, and a uniform background cancels any charge. Its O are matched to the perfect film's by the least movement, which also names any vacant site, and a distance from the defect is from the nearest of that site and its H. r²SCAN and LAK are meta-GGAs, and HSE06 is a screened hybrid. A shift is a core electron's binding energy, as XPS sees it, less its element's mean in the perfect cell. An initial-state shift has no hole, and is that of the depth of r²SCAN's 1s level, for the metals too. A shift with the hole comes from the cost in total energy of taking an electron from one atom's O 1s, In 3d, Ga 2p or Zn 2p shell and out of the cell, while the valence electrons relax, without spin, and the atoms and the other core electrons are held. That cost less the 1s level's depth is set against its mean over eight O, or two atoms of that metal, drawn at random from the perfect cell, and the difference is added to the initial-state shift. A defect's cell is aligned with the perfect one on the levels of the half of the atoms that lie furthest from the defect. The atoms described are any hydroxyl's O, the nearest metal to any H on metal and, where electrons are trapped, the nearby metal or pair of metals whose spheres gain most s electrons in r²SCAN. Beside an H, those must also match the metals that hold the electrons in our DFT code. If that leaves no O or no metal, the most changed one is added, which is that within 4 Å whose 1s level the defect moves most, up or down. In, Ga and Zn count as bonded to O within 2.65, 2.35 and 2.5 Å, and to H within 2.45, 2.2 and 2.25, and H to O within 1.3.", "film's_making": "The film is modelled by 7 cubic, periodic and stoichiometric cells of 156 atoms, with no surface and no hydrogen of their own. A learned potential cooled each from a melt, at 30 K/ps from 1,900 to 700 K, at no pressure. Most compositions were cooled more slowly, but those like this one then tend to crystallise. 1 more of this film's cells was dropped for beginning to crystallise. r²SCAN relaxed the cells to zero pressure, though a cube keeps a shear stress of about 1 GPa, and aged them: it put a vacancy (neutral, and +2) or a proton at each O, or a hydride beside each metal atom, relaxed, undid that and relaxed again, and kept any form that was over 0.04 eV lower with no O–O or metal–metal bond. A wider search can still find lower ones. A sputtered or ALD film isn't made so, and its structure may differ.", "known_errors": "An initial-state shift can have the wrong sign beside a defect: in our first 450 or so defects, r²SCAN's hole added 0.4 to 1.0 eV at a hydroxyl, and took 0.3 to 1.0 eV from a metal with trapped electrons, 0.2 ± 0.1 from a hydride's metal and 0.1 ± 0.2 from an O beside a vacancy. Beside a charged defect that was alone, with no free carriers, the shifts would be roughly 0.2 eV higher for each positive charge and lower for each negative one, which can be 100% of them, and that isn't added. The few drawn atoms leave the zero of the shifts with a hole unsure by about 0.04 eV, or 8% of a shift of 0.5 eV. In five defects' cells, a cutoff of 600 eV or four k-points moved r²SCAN's shifts by at most 0.01 eV, or 2% of their mean size. Between gases, such shifts were within about 5% of those of PySCF with all electrons, though each metal had only two or three gases. No larger cell was tried, and no second code has repeated a film.", "lab_check": "Against hydroxyls' measured O 1s shifts in eight crystalline hydroxides and oxyhydroxides, r²SCAN's were 14% (0.16 eV) off on average, mostly too small, which passes our bar of 25%. LAK's and HSE06's were 12% off. In amorphous InGaZnO₄, ZnGa₂O₄ and ZnAl₂O₄, seven separations of O 1s from a metal's line, less the same in that metal's own oxide, were 92% (0.23 eV) off in r²SCAN, which misses that bar, though the sources themselves scatter by 0.1 to 0.3 eV. The shifts of metal–metal bonds in GaSe and InSe had the right sign and were 33% too small, but are too few for a test. No shift at a vacancy or a hydride was checked.", "series": "XPS shifts: single H atoms in oxygen vacancies in amorphous Ga–Zn oxide (Ga:Zn = 1:2)", "cell": {"name": "cell 7, site 107", "atoms_with_no_defect": "Ga24 Zn48 O84", "side_Å": 12.62, "film's_density_g/cm³": 5.14}, "charge": "−1", "hydrogen_is": "H on metal", "metals_about_the_vacant_site_in_the_perfect_film": "GaZn3", "atoms_within_4_Å_of_the_defect_or_described_below,_by_their_numbers_in_this_cell,_xyz_in_Å": "the vacant site: 0.13 0.27 -0.37; H 155: 0.00 0.00 0.00; Ga 7: -1.45 0.55 0.49; Zn 55: 1.05 -1.62 0.16; Zn 57: 2.10 0.93 -0.31; O 124: 1.78 1.15 1.68; O 90: -2.20 -0.97 1.31; Zn 36: 1.59 0.81 -2.70; O 102: 0.48 -2.47 -1.34; O 149: -2.66 0.74 -0.87; O 126: -1.25 2.25 1.28; O 117: 0.69 -2.24 1.94; O 129: 2.87 -0.99 0.31; Zn 41: 1.40 -0.52 2.75; Zn 42: 0.67 2.78 1.50; O 81: 0.01 -0.43 -3.52; Ga 6: -0.59 -1.99 -2.75; O 137: 1.58 3.30 -0.28; Zn 58: 0.57 3.37 -1.87; Zn 32: -3.14 -1.44 -0.55; Zn 60: -1.34 -2.62 2.20; O 132: 0.47 2.30 -3.42; O 135: -2.28 -2.12 -2.13; O 127: -0.05 -0.25 3.92", "about_this_form": ["Its H is bonded as at charge +1, and metals nearby trap the two further electrons. Except in Ga-rich films with no In, such forms nearly always lie over their site's form at +1 in HSE06, even with the Fermi level at the conduction edge."], "atoms": [{"line": "O 1s of atom 132", "is": "the most changed O within 4 Å", "neighbours_(and_how_many_O_each_metal_has)": "Zn at 1.89 Å (4 O), Zn at 1.91 Å (4 O), Zn at 2.00 Å (3 O), Zn at 2.04 Å (4 O)", "from_the_defect_Å": 3.69, "in_the_perfect_film": "Zn at 1.85 Å (4 O), Zn at 1.88 Å (4 O), Zn at 1.89 Å (4 O)", "moved_from_there_Å": 0.51, "initial-state_shift_in_r²SCAN_eV": -0.05, "of_which_the_change_from_the_perfect_film_eV": 0.83, "shift_with_the_hole_eV": {"r²SCAN": -0.11, "LAK": -0.14, "HSE06": -0.14}}, {"line": "Ga 2p of atom 7", "is": "the nearest metal to an H on metal", "neighbours": "O at 1.83, 1.88 and 1.89 Å; H at 1.62 Å; nearest metal Zn at 2.82 Å", "from_the_defect_Å": 1.62, "in_the_perfect_film": "O at 1.85, 1.86, 1.86 and 1.89 Å; nearest metal Zn at 2.82 Å", "moved_from_there_Å": 0.08, "initial-state_shift_in_r²SCAN_eV": 0.49, "of_which_the_change_from_the_perfect_film_eV": 0.15, "shift_with_the_hole_eV": {"r²SCAN": 0.2, "LAK": 0.2, "HSE06": 0.21}}, {"line": "Zn 2p of atom 36", "is": "a metal with a share of the trapped electrons", "neighbours": "O at 2.00, 2.18 and 2.30 Å; nearest metal Zn at 2.44 Å", "from_the_defect_Å": 2.8, "in_the_perfect_film": "O at 1.88, 1.96, 2.07 and 2.10 Å; nearest metal Ga at 2.82 Å", "moved_from_there_Å": 2.44, "s_electrons_gained_in_r²SCAN": 0.14, "initial-state_shift_in_r²SCAN_eV": 0.92, "of_which_the_change_from_the_perfect_film_eV": 0.88, "shift_with_the_hole_eV": {"r²SCAN": 0.33, "LAK": 0.32, "HSE06": 0.28}}, {"line": "Zn 2p of atom 57", "is": "a metal with a share of the trapped electrons", "neighbours": "O at 2.03, 2.16 and 2.42 Å; nearest metal Zn at 2.44 Å", "from_the_defect_Å": 2.08, "in_the_perfect_film": "O at 1.92, 1.94, 2.01 and 2.10 Å; nearest metal Zn at 2.82 Å", "moved_from_there_Å": 0.63, "s_electrons_gained_in_r²SCAN": 0.13, "initial-state_shift_in_r²SCAN_eV": 1.16, "of_which_the_change_from_the_perfect_film_eV": 0.87, "shift_with_the_hole_eV": {"r²SCAN": 0.5, "LAK": 0.51, "HSE06": 0.44}}], "other_atoms_within_4_Å": {"columns": "the atom (and its neighbours), its distance from the defect in Å, its initial-state shift in r²SCAN, and the change in that from the perfect film, in eV", "rows": ["Zn 55 (3 O and 1 H, was 4 O) 1.94 0.72 0.81", "O 124 (Zn4) 2.70 -0.02 0.13", "O 90 (GaZn3) 2.74 0.24 -0.19", "O 102 (GaZn2) 2.85 -0.13 0.20", "O 149 (Ga2Zn) 2.87 -0.28 -0.55", "O 126 (GaZn3) 2.88 0.81 0.06", "O 117 (GaZn3) 3.04 0.60 0.20", "O 129 (GaZn3) 3.05 0.45 -0.13", "Zn 41 (4 O) 3.13 0.41 0.32", "Zn 42 (4 O) 3.18 -0.10 -0.06", "O 81 (Ga2Zn2, was Ga2Zn) 3.23 0.67 0.69", "Ga 6 (4 O) 3.35 0.15 0.35", "O 137 (GaZn3, was GaZn2) 3.36 0.39 0.12", "Zn 58 (4 O) 3.47 0.46 0.56", "Zn 32 (5 O, was 4 O) 3.50 -0.10 -0.14", "Zn 60 (4 O, was 5 O) 3.68 0.28 0.09", "O 135 (GaZn2) 3.77 -0.18 -0.10", "O 127 (GaZn2) 3.93 -0.34 0.16"]}, "initial-state_shifts_in_r²SCAN_of_the_cell's_83_O": {"mean_change_from_the_perfect_film_of_the_12_within_4_Å_eV": 0.12, "greatest_eV": {"here": 1.13, "at_the_same_sites_in_the_perfect_film": 1.23}, "number_over_+0.8_eV": {"here": 2, "at_the_same_sites_in_the_perfect_film": 1}}, "rough_addition_to_the_shifts_beside_the_defect_if_it_were_alone,_with_no_background_or_free_carriers,_as_a_point_charge_in_the_film's_calculated_static_permittivity_eV": -0.25, "mean_seconds_for_one_hole_on_16_vCPUs,_with_the_last_two_starting_from_r²SCAN's_orbitals": {"the start in PBEsol": 168, "r²SCAN": 208, "LAK": 221, "HSE06": 2031}, "run_times": ["r²SCAN ground state, with core levels and field gradients, in VASP, 2 runs (156 atoms): 349 to 470 s each on 16 vCPUs (AMD EPYC).", "single points with a core hole in r²SCAN, then LAK, then HSE06, in VASP, 4 runs (156 atoms): 1,952 to 3,101 s each on 16 vCPUs (AMD EPYC, Intel Xeon).", "LAK ground state, with core levels and field gradients, in VASP (156 atoms): 312 s on 16 vCPUs (AMD EPYC).", "HSE06 ground state, with core levels and field gradients, in VASP (156 atoms): 3,044 s on 16 vCPUs (AMD EPYC)."]}